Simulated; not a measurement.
{"formula": "ThMoB4", "space_group": "Cmmm", "property": "orbital make-up of the electronic states", "method": {"name": "r²SCAN, with Löwdin's projections of the states", "program": "our DFT code", "known_error": "In our tests on 61 crystals, our DFT code and VASP agreed within 0.05 eV on a centre and 1 point on a share nine times in ten, but another choice of orbitals often changes a share by 10 to 60% of itself, and typically moves a centre by 0.1 eV, or by 0.3 for an early metal's d and 0.7 for a metal's p."}, "notes": ["Our DFT code projects the states on free atoms' orbitals, made orthogonal by Löwdin's method, and our own script averages over energy, so counts and shares are approximate.", "A shell's centre is the mean energy of the middle 80% of its filled states, over all its element's atoms, and its marks are the means around their 10% and 90% points. Its count includes its share of the bonds, so a formally empty shell has one too.", "Energies are from the Fermi level, and states are counted down to −12 eV, or −17 for Th 6d, Mo 4d and B 2p. A shell may have gaps between its marks, so its centre is a mean and needn't be a level. Weight in a distant band can pull a mark far out, and the centre too.", "Densities of states are of both spins, and are converged to about 5%, except beside narrow peaks and in dips. Those at the Fermi level are averaged over about 0.1 eV, so beside a steep edge they take in its tail.", "The rest of the states lies in shells that aren't named, such as most elements' outer s, or in no orbital, as between the atoms. Most metals' empty p shells aren't projected on, so their neighbours' counts and shares take in part of that weight.", "The d shell of Th is wide enough to take in part of the neighbours' states, so its weight in the filled states and at the Fermi level can be too high.", "The f shell of Th is empty in the free atom, so its count is mixed in from other states, and its weight in the filled states and at the Fermi level depends much on the projection.", "These states are calculated without spin–orbit coupling, which would split Th 5f and Th 6d."], "caution": "The crystal's structure or ground state is in some doubt; see the notes after the results.", "structure": {"cell": {"a": 7.496, "b": 9.621, "c": 3.79}, "sites": [["Th", "4i", 0, 0.1981, 0], ["Mo", "4g", 0.3291, 0, 0], ["B", "4h", 0.1299, 0, 0.5], ["B", "4j", 0, 0.4103, 0.5], ["B", "8q", 0.2206, 0.3442, 0.5]], "relaxed_in": "r²SCAN", "starting_structure": "a measured one from the Crystallography Open Database"}, "values": {"filled_shells": {"Th 6d": {"electrons_per_atom": 2.5, "centre_eV": -3.97, "lower_mark_eV": -9.4, "upper_mark_eV": -1.1}, "Th 5f": {"electrons_per_atom": 0.6, "centre_eV": -2.44, "lower_mark_eV": -6.5, "upper_mark_eV": -0.3}, "Mo 4d": {"electrons_per_atom": 5.0, "centre_eV": -3.07, "lower_mark_eV": -7.3, "upper_mark_eV": -0.8}, "B 2p": {"electrons_per_atom": 2.4, "centre_eV": -4.31, "lower_mark_eV": -8.9, "upper_mark_eV": -1.8}}, "states_at_the_fermi_level_per_eV_per_atom": 0.33, "mean_states_per_eV_per_atom_in_ranges_from_the_fermi_level": {"−1.5 to 0 eV": 0.25, "−0.3 to 0 eV": 0.32, "0 to 0.3 eV": 0.31, "0 to 1.5 eV": 0.35}, "shares_at_the_fermi_level_percent": {"Mo 4d": 46, "B 2p": 20, "Th 5f": 15, "Th 6d": 14, "the rest": 4}, "states_at_the_fermi_level_per_eV_per_atom_of_its_element": {"Th 6d": 0.28, "Th 5f": 0.3, "Mo 4d": 0.91, "B 2p": 0.1}}, "ground_state": {"method": "r²SCAN", "program": "our DFT code", "energy_above_hull_meV_per_atom": 0, "magnetic_order": "ferromagnetic", "kind_of_order_is_decided_in_this_method": false}, "notes_on_the_results": {"notes": ["Within 1.5 eV of the Fermi level the density of states, per eV and atom and averaged over about 0.1 eV, is highest (0.47) at +1.40 eV. Within 1.5 eV of the Fermi level it is lowest (0.11) at −0.60 eV.", "The remaining notes are on the crystal's structure and ground state.", "The magnetic order is undecided, since the lowest states are too close to rank with confidence. DFT often gives a metal weak moments that the real one lacks, so this one's may not be real."]}, "run_times": {"this_property": ["Our DFT code, r²SCAN single point with density of states (12 atoms, 324 k-points, 2,057-point k-mesh for the density of states, spin-polarised): 30 s on 16 vCPUs (AMD EPYC)."]}}